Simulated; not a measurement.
{"formula": "La3OsCl3", "space_group": "P2_1/m", "property": "electric field gradients and quadrupole couplings", "method": {"name": "r²SCAN+rVV10", "program": "dft", "known_error": "These runs use's own PAW data, which differ from the ground state's."}, "notes": ["The gradients are for atoms at rest. Vzz is the tensor's principal value of largest size. A coupling is the size of eQVzz/h, for the isotope's tabulated quadrupole moment Q (Stone, IAEA, INDC(NDS)-0833, 2021). A site's number counts its element's sites in the structure's order.", "Spin–orbit coupling is left out, which can move the gradients at and beside Os. In our tests it moved some heavy elements' by next to nothing, and Bi's in Bi₂Se₃ by over half.", "We haven't compared a gradient at Os with measurement, so the known error doesn't cover it."], "caution": "Some of these results are doubtful; see the notes after them.", "values": {"sites": {"La1": {"Vzz_1e21_V_per_m2": -1.81, "asymmetry": 0.14, "isotope": "139La", "quadrupole_coupling_size_MHz": 9.02, "highest_NQR_line_MHz": 1.93}, "La2": {"Vzz_1e21_V_per_m2": 6.34, "asymmetry": 0.15, "isotope": "139La", "quadrupole_coupling_size_MHz": 31.6, "highest_NQR_line_MHz": 6.75}, "La3": {"Vzz_1e21_V_per_m2": 4.11, "asymmetry": 0.32, "isotope": "139La", "quadrupole_coupling_size_MHz": 20.5, "highest_NQR_line_MHz": 4.34}, "Os": {"Vzz_1e21_V_per_m2": 26.3, "asymmetry": 0.64, "Vzz_axis": "towards a neighbouring La", "isotope": "189Os", "quadrupole_coupling_size_MHz": 546, "highest_NQR_line_MHz": 291}, "Cl1": {"Vzz_1e21_V_per_m2": 1.24, "asymmetry": 0.55, "isotope": "35Cl", "quadrupole_coupling_size_MHz": 2.44, "highest_NQR_line_MHz": 1.28}, "Cl2": {"Vzz_1e21_V_per_m2": -1.25, "asymmetry": 0.96, "isotope": "35Cl", "quadrupole_coupling_size_MHz": 2.48, "highest_NQR_line_MHz": 1.42}, "Cl3": {"Vzz_1e21_V_per_m2": -1.48, "asymmetry": 0.66, "isotope": "35Cl", "quadrupole_coupling_size_MHz": 2.92, "highest_NQR_line_MHz": 1.57}}}, "structure": {"cell": {"a": 8.721, "b": 4.244, "c": 11.643, "beta": 97.25}, "sites": [["La", "2e", 0.1, 0.25, 0.3869], ["La", "2e", 0.1506, 0.25, 0.8593], ["La", "2e", 0.6467, 0.25, 0.3627], ["Os", "2e", 0.1337, 0.25, 0.6375], ["Cl", "2e", 0.0895, 0.25, 0.1193], ["Cl", "2e", 0.6204, 0.25, 0.6225], ["Cl", "2e", 0.6178, 0.25, 0.1082]], "relaxed_in": "r²SCAN+rVV10", "starting_structure": "a calculated one from the Alexandria database"}, "ground_state": {"method": "r²SCAN+rVV10", "program": "dft", "energy_above_hull_meV_per_atom": 0, "magnetic_order": "none"}, "notes_on_the_results": {"notes": ["By Löwdin's projections in the DFT code, Os's d orbitals hold 7.19 electrons, and dxy + dx²−y² − (dxz + dyz)/2 − dz² is +0.12, with z along the axis of Vzz. These counts move charge from anions to cations, so they compare only between sites with like neighbours, and to about 0.03 electron. A positive imbalance makes Vzz more positive, but uneven p orbitals, which aren't counted, often outweigh it.", "At La1, La2, La3, Cl1, Cl2 and Cl3, a coarser mesh of k-points may change the gradient by up to a quarter, or by 0.04 × 10²¹ V/m² where it is small.", "Where the asymmetry is near 1, Vzz's sign and axis say little.", "The remaining notes are on the crystal's structure and ground state.", "The ground state's bands, in r²SCAN+rVV10, touch or overlap only slightly, and that functional can close a real gap."]}, "run_times": {"this_property": ["r²SCAN+rVV10 single point with electric field gradients (14 atoms, 448 k-points): 3.8 min on 4 vCPUs (Intel Xeon).", "r²SCAN+rVV10 single point with electric field gradients on a coarser k-mesh as a check (14 atoms, 216 k-points): 2.6 min on 4 vCPUs (Intel Xeon).", "r²SCAN+rVV10 single point (14 atoms, 216 k-points): 51 s on 16 vCPUs (Intel Xeon).", "Together these used 39 vCPU-minutes."]}}